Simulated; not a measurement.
{"formula": "WCrAsO", "space_group": "P4/nmm", "property": "band gap", "method": {"name": "HSE06, without phonons or spin–orbit coupling", "program": "dft", "known_error": "In our tests HSE06 left no gap in two magnets that are measured to have one of about 1 eV or more."}, "notes": ["The calculation keeps the crystal's symmetry, so it could miss a gap that needs orbitals or charges to order, or atoms to pair.", "The remaining notes are on the crystal's structure and ground state.", "r²SCAN can give a metal moments that are too large, or that the real one lacks, and can choose the wrong order."], "caution": "The crystal's structure or ground state is in some doubt; see the notes after the results.", "values": {"band_gap_eV": 0.0}, "structure": {"origin_choice": 2, "cell": {"a": 3.827, "c": 9.505}, "sites": [["W", "2a", 0.75, 0.25, 0], ["Cr", "2c", 0.25, 0.25, 0.5498], ["As", "2c", 0.25, 0.25, 0.8165], ["O", "2b", 0.75, 0.25, 0.5]], "relaxed_in": "r²SCAN", "starting_structure": "a calculated one from the Open Quantum Materials Database"}, "ground_state": {"method": "r²SCAN", "program": "dft", "energy_above_hull_meV_per_atom": 259, "band_gap_eV": 0.0, "band_gap_with_spin_orbit_eV": 0.0, "magnetic_order": "antiferromagnetic"}, "notes_on_the_results": {"notes": ["The remaining notes are on the crystal's structure and ground state.", "The crystal's relaxation moved far from the starting structure."]}, "run_times": {"this_property": ["HSE06 single point with band energies, 2 runs (16 atoms, 50 k-points, bands at 9 k-points, spin-polarised): 78 s to 2.2 min each on 16 vCPUs (Intel Xeon).", "PBEsol+U single point, 2 runs (16 atoms, 16 k-points, spin-polarised): 11 to 16 s each on 4 vCPUs (Intel Xeon).", "PBEsol+U search for the lowest filling of the orbitals (16 atoms, 16 k-points, spin-polarised, light settings): 2.3 min on 4 vCPUs (Intel Xeon).", "Together these used 67 vCPU-minutes."]}}